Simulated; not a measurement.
{"formula": "CaMg6MnO8", "space_group": "P4/mmm", "property": "electric field gradients and quadrupole couplings", "method": {"name": "r²SCAN+U (U = 1.7 eV on Mn)", "program": "dft", "known_error": "In our tests on 74 crystals, none a known magnet or with a U, 83 quadrupole couplings lay typically 10% from the measured ones, but small ones can be far off, and in four salts with nearly degenerate d orbitals Fe's Mössbauer splittings were mostly 1.6 to 3 times too large."}, "notes": ["The gradients are for atoms at rest. Vzz is the tensor's principal value of largest size. A coupling is the size of eQVzz/h, for the isotope's tabulated quadrupole moment Q (Stone, IAEA, INDC(NDS)-0833, 2021). A site's number counts its element's sites in the structure's order.", "The gradients are those of the magnetic state, whose order, uneven filling of the orbitals or slight distortion can give a site a gradient or an asymmetry that the structure's symmetry forbids. Where it makes a site's atoms differ, the largest is given. An NQR line leaves out the hyperfine field of that order, which would split it.", "The remaining notes are on the crystal's structure and ground state.", "In our tests on oxides of divalent Mn or Ni, the gap in r²SCAN with a U was mostly too narrow, by up to 1.8 eV.", "r²SCAN+U can choose the wrong magnetic order, or give one to a crystal that really has none."], "caution": "The crystal's structure or ground state is in some doubt; see the notes after the results.", "values": {"sites": {"Ca": {"Vzz_1e21_V_per_m2": 2.33, "asymmetry": 0.0, "isotope": "43Ca", "quadrupole_coupling_size_MHz": 2.3, "highest_NQR_line_MHz": 0.492}, "Mg1": {"Vzz_1e21_V_per_m2": 0.01, "asymmetry": 0.0, "isotope": "25Mg", "quadrupole_coupling_size_MHz": 0.05, "highest_NQR_line_MHz": 0.015}, "Mg2": {"Vzz_1e21_V_per_m2": -0.3, "asymmetry": 0.0, "isotope": "25Mg", "quadrupole_coupling_size_MHz": 1.43, "highest_NQR_line_MHz": 0.43}, "Mg3": {"Vzz_1e21_V_per_m2": -0.24, "asymmetry": 0.02, "isotope": "25Mg", "quadrupole_coupling_size_MHz": 1.15, "highest_NQR_line_MHz": 0.346}, "Mn": {"Vzz_1e21_V_per_m2": -3.47, "asymmetry": 0.0, "Vzz_axis": "along c (towards a neighbouring O)", "isotope": "55Mn", "quadrupole_coupling_size_MHz": 27.7, "highest_NQR_line_MHz": 8.31}, "O1": {"Vzz_1e21_V_per_m2": -0.39, "asymmetry": 0.04, "isotope": "17O", "quadrupole_coupling_size_MHz": 0.243, "highest_NQR_line_MHz": 0.073}, "O2": {"Vzz_1e21_V_per_m2": -6.03, "asymmetry": 0.07, "isotope": "17O", "quadrupole_coupling_size_MHz": 3.74, "highest_NQR_line_MHz": 1.12}, "O3": {"Vzz_1e21_V_per_m2": -2.44, "asymmetry": 0.0, "isotope": "17O", "quadrupole_coupling_size_MHz": 1.51, "highest_NQR_line_MHz": 0.452}, "O4": {"Vzz_1e21_V_per_m2": -0.123, "asymmetry": 0.0, "isotope": "17O", "quadrupole_coupling_size_MHz": 0.076, "highest_NQR_line_MHz": 0.023}}}, "structure": {"cell": {"a": 4.354, "c": 8.642}, "sites": [["Ca", "1a", 0, 0, 0], ["Mg", "1c", 0.5, 0.5, 0], ["Mg", "1d", 0.5, 0.5, 0.5], ["Mg", "4i", 0, 0.5, 0.2548], ["Mn", "1b", 0, 0, 0.5], ["O", "2e", 0, 0.5, 0.5], ["O", "2f", 0, 0.5, 0], ["O", "2g", 0, 0, 0.2577], ["O", "2h", 0.5, 0.5, 0.2512]], "relaxed_in": "r²SCAN+U (U = 1.7 eV on Mn)", "starting_structure": "a calculated one from the Materials Project"}, "ground_state": {"method": "r²SCAN+U", "program": "dft", "energy_above_hull_meV_per_atom": 94, "magnetic_order": "antiferromagnetic"}, "notes_on_the_results": {"notes": ["By Löwdin's projections, Mn's d orbitals hold 5.32 electrons, and dxy + dx²−y² − (dxz + dyz)/2 − dz² is −0.01, with z along the axis of Vzz. These counts move charge from anions to cations, so they compare only between sites with like neighbours, and to about 0.03 electron. A positive imbalance makes Vzz more positive, but uneven p orbitals, which aren't counted, often outweigh it.", "The remaining notes are on the crystal's structure and ground state.", "Another structure of this formula, one from the Materials Project in space group P4/mmm too but with its atoms arranged differently, lies 19 meV per atom below the crystal."]}, "run_times": {"this_property": ["r²SCAN+U single point with electric field gradients (32 atoms, 108 k-points, spin-polarised): 27 s on 16 vCPUs (Intel Xeon).", "r²SCAN+U single point (32 atoms, 108 k-points, spin-polarised): 20 s on 16 vCPUs (AMD EPYC).", "Together these used 13 vCPU-minutes."]}}